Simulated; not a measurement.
{"formula": "Zr6CoSb2", "space_group": "P-62m", "property": "Mössbauer parameters", "of": {"nucleus": "121Sb"}, "method": {"name": "r²SCAN", "program": "dft", "known_error": "In our tests its isomer shifts missed 16 measured ones by 0.5 mm/s on average, and its quadrupole couplings missed 83 measured ones of various elements, three of them Sb's, by 10% in the median."}, "notes": ["The parameters are for atoms at rest. Velocities are for the γ ray of 37.13 keV. The coupling is eQVzz, for the ground level's tabulated quadrupole moment Q of −543 mb (Stone, IAEA, INDC(NDS)-0833, 2021).", "The isomer shift is against InSb, from the density at the nucleus by a straight line that is fitted to the measured shifts of 16 sites. In our tests that line put InSb itself at +0.47 mm/s, and not at zero. How well it ranks similar crystals hasn't been tested.", "Spin–orbit coupling is left out, which can move the gradients at and beside Sb. In our tests it moved some heavy elements' by next to nothing, and Bi's in Bi₂Se₃ by over half."], "values": {"sites": {"Sb": {"isomer_shift_mm_per_s": 2.1, "quadrupole_coupling_mm_per_s": -0.25, "Vzz_1e21_V_per_m2": 0.57, "asymmetry": 0, "Vzz_axis": "along c"}}}, "structure": {"cell": {"a": 7.805, "c": 3.623}, "sites": [["Zr", "3f", 0.4025, 0, 0], ["Zr", "3g", 0.7609, 0, 0.5], ["Co", "1a", 0, 0, 0], ["Sb", "2d", "1/3", "2/3", 0.5]], "relaxed_in": "r²SCAN", "starting_structure": "a calculated one from the Materials Project"}, "ground_state": {"method": "r²SCAN", "program": "dft", "energy_above_hull_meV_per_atom": 0, "magnetic_order": "none"}, "notes_on_the_results": {"notes": ["By Löwdin's projections, Sb's valence shell holds 1.48 s and 3.76 p electrons, of which the p orbital along the axis of Vzz holds 1.23 electrons, and the two across it 1.26 each on average. These counts move charge from anions to cations, so they compare only between sites with like neighbours, and to about 0.03 electron. In our tests an imbalance of under 0.2 electron followed the gradient poorly. In a few test crystals an s electron was worth about −19 mm/s of shift, and a p electron +1."]}, "run_times": {"this_property": ["r²SCAN single point with electric field gradients (9 atoms, 2,783 k-points): 28 s on 16 vCPUs (AMD EPYC).", "r²SCAN single point with electric field gradients (9 atoms, 1,152 k-points): 48 s on 4 vCPUs (AMD EPYC).", "r²SCAN single point (9 atoms, 686 k-points): 42 s on 4 vCPUs (AMD EPYC).", "Together these used 13 vCPU-minutes."]}}